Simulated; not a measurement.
{"formula": "TiV2Ir", "space_group": "Ama2", "property": "Bader charges", "method": {"name": "r²SCAN, with Bader's analysis of the density", "program": "our DFT code", "known_error": "In our tests on over 100 crystals, our DFT code's and VASP's mean charges of an element differed by 0.01 e in the median, and by about 0.3 e at most, in perchlorates, where our DFT code's match a calculation with all the electrons."}, "notes": ["Sites are numbered by element in the order of the structure's list, and are given only where an element's atoms differ by 0.05 e or more.", "A Bader charge is not an oxidation state: in a salt it's usually smaller, and in an alloy it also counts how the atoms share the space.", "Our own script averages the atoms' charges, and gives any maximum of the density on a bond between two like atoms of a non-metal or metalloid to those atoms.", "Electrons between the atoms, as in an electride, count as an atom's unless the density has a maximum there.", "The values leave out spin–orbit coupling."], "caution": "The crystal's structure or ground state is in some doubt; see the notes after the results.", "structure": {"cell": {"a": 4.813, "b": 6.847, "c": 6.855}, "sites": [["Ti", "4b", 0.25, 0.1253, 0], ["V", "4a", 0, 0, 0.3724], ["V", "4b", 0.25, 0.3733, 0.2485], ["Ir", "4b", 0.25, 0.2461, 0.6238]], "relaxed_in": "r²SCAN", "starting_structure": "a calculated one from the Open Quantum Materials Database"}, "values": {"mean_charges_e": {"Ti": 1.19, "V": 0.69, "Ir": -2.57}, "charges_of_unlike_sites_e": {"V1": 0.72, "V2": 0.65}, "mean_basin_volumes_Å3": {"Ti": 9.8, "V": 11.3, "Ir": 24.1}}, "ground_state": {"method": "r²SCAN", "program": "our DFT code", "energy_above_hull_meV_per_atom": 42, "magnetic_order": "antiferromagnetic"}, "notes_on_the_results": {"notes": ["The remaining notes are on the crystal's structure and ground state.", "DFT often gives a metal weak moments that the real one lacks, so this one's may not be real."]}, "run_times": {"this_property": ["Our DFT code, r²SCAN single point with Bader charges (16 atoms, 350 k-points, spin-polarised): 76 s on 16 vCPUs (AMD EPYC)."]}}